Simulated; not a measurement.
{"step": "CFC(O)O* → CC(O)O* + F*", "face": "Rh(211)", "about": "Part of a network of reactions for the thermal atomic layer deposition of Rh on itself. The slab was cut from the crystal at rev-vdW-DF2's lattice (a = 3.811 Å), and is 8.4 Å thick, with its lowest 50% of atoms held. It has (111) terraces three atoms wide, between (100) steps. In rev-vdW-DF2's tests of this slab with Cl, CO and an adatom, a finer k-mesh than the energies' moved an energy of adsorption by up to 0.02 eV (1.3%), a wider cell (where the site was the same) by 0.006 eV (0.4%), and more held layers by 0.03 eV (1.7%), where the percentages are of those energies' mean size. The clean slab has no moment in rev-vdW-DF2, but r²SCAN+rVV10 has a magnetic state that is 2 meV an atom lower, which isn't used.", "method": "Plane-wave PAW DFT in our DFT code. rev-vdW-DF2 made the structures and vibrations, from starts that learned potentials proposed, and r²SCAN+rVV10, optB88-vdW and RPBE are single points on those structures. optB88-vdW is close kin to rev-vdW-DF2, so their agreement shows little, and RPBE has no dispersion, so it binds large fragments too weakly. A star marks what is adsorbed. Each fragment is alone in its cell on a clean face, where a film that grows is crowded and rough. Energies are electronic, with no zero-point energy unless they say so. The slab is Rh72, with its lowest 36 atoms held, in a cell of 1.07 nm² by 25 Å, with a dipole correction. Its k-mesh is 2×2 shifted for structures and 3×3 for energies, which are extrapolated from a Gaussian smearing of 0.2 eV. Each energy had a search for lower electronic states. rev-vdW-DF2's also tested for a magnet, and the other methods have spin only where it found one. Wavenumbers are with the slab held still, so by the reduced mass the stretch of a bond to one of its atoms is too low, by up to about half where that atom is much the lighter. Reactants and products are each at their lowest found, and apart, from runs that aren't among those timed here. Atoms count as bonded within 1.22 times the sum of their covalent radii plus 0.1 Å, and hollows of different stacking aren't told apart.", "search": "The learned potential PET-MAD began 18 scans and 40 guesses with the bonds half made, and refined the lowest, which it also tried at 24 other places. Another learned potential climbed from 32 copies of the lowest tops. DFT tried 4 of the lowest paths, and a lower one may exist. Moves between sites and conformers are taken to be faster than the step. One calculator jumped between all these structures, which is the likely cause of any warning on its trajectory's energy.", "known_errors": ["Against 15 barriers of small molecules on Ru, Rh, Ir and NiAl, derived from measurements (three are those of functionals that match molecular beams, one of them RPBE), the mean absolute error was 0.41 eV (46% of the mean size) in rev-vdW-DF2, 0.50 (55%) in r²SCAN+rVV10, 0.35 (39%) in optB88-vdW and 0.16 (18%) in RPBE. On average rev-vdW-DF2 put the 7 from the gas 0.56 eV (77%) too low, the 5 splittings on the surface 0.29 eV (31%) too low and the 3 recombinations 0.28 eV (22%) too high. In rev-vdW-DF2, 29 differences between them of over 0.2 eV (0.87 on average) were 58% off, and 86% had the right sign. So rev-vdW-DF2 missed our pass mark (0.2 eV and 25%, with differences under 50% off and 85% right in sign). RPBE met it. Trends between faces are barely tested. No measured case had a halogen, a precursor or a large ligand, or was on Mo or a silicide.", "A random 162 steps were searched again on PET-MAD alone, about three times as hard and from another seed. In rev-vdW-DF2 its top was over 0.1 eV lower (about 14% of a typical barrier) in 24, and that much higher in 11. Only 10 of the lower ones were converged saddles that lead to the products, and those were at most 0.5 eV lower.", "As a test of the program alone, VASP made r²SCAN+rVV10 single points on the same structures for 1099 steps of smaller fragments without spin. Its barriers differed from our DFT code's by a mean 0.004 eV (0.6% of their mean size), and by at most 0.03."], "outcome": "The top is a saddle that was converged on DFT's forces, with a negative curvature along its mode. DFT relaxations from its two sides gave the structures before and after it. Those could stop at 0.05 eV/Å, so either may be a shelf and no true minimum.", "top_above_the_reactants_eV": {"rev-vdW-DF2": 0.58, "r²SCAN+rVV10": 0.66, "optB88-vdW": 0.56, "RPBE": 0.51, "range": "0.15 eV, 26% of their mean size (0.10 eV without RPBE)"}, "reaction_energy_eV": {"rev-vdW-DF2": -1.08, "r²SCAN+rVV10": -1.16, "optB88-vdW": -1.07, "RPBE": -1.23, "range": "0.16 eV, 14% of their mean size (0.09 eV without RPBE)", "signs": "agree"}, "rates": {"about": "By transition-state theory, at kT/h over the highest in free energy of the top and the two sides, with no tunnelling, diffusion or count of equivalent paths. Where two fragments meet, a constant is per site, and is to be multiplied by both coverages. The adsorbate's atoms vibrate harmonically on a rigid slab, with imaginary modes and those under 50 cm⁻¹ raised to that, which understates the entropy of what is loosely bound.", "°C": [200, 300, 400], "forward": {"rev-vdW-DF2_zero_point_change_to_the_top_eV": -0.06, "rev-vdW-DF2_prefactor_over_the_top_at_300_°C_per_s": "1.3e+13", "log10_rate_constant_per_s": {"rev-vdW-DF2": [7.4, 8.5, 9.2], "r²SCAN+rVV10": [6.6, 7.8, 8.7], "optB88-vdW": [7.7, 8.7, 9.4], "RPBE": [8.2, 9.1, 9.8], "range": [1.6, 1.3, 1.1], "range_without_RPBE": [1.1, 0.9, 0.7]}}, "backward": {"rev-vdW-DF2_zero_point_change_to_the_top_eV": -0.02, "rev-vdW-DF2_prefactor_over_the_top_at_300_°C_per_s": "4.5e+12", "log10_rate_constant_per_s": {"rev-vdW-DF2": [-4.8, -1.8, 0.4], "r²SCAN+rVV10": [-6.5, -3.2, -0.8], "optB88-vdW": [-4.5, -1.4, 0.7], "RPBE": [-5.6, -2.4, -0.2], "range": [2.0, 1.8, 1.5], "range_without_RPBE": [2.0, 1.8, 1.5]}}}, "in_rev-vdW-DF2": {"apart": {"CFC(O)O*": "O to 1 Rh (×2); C to 2 Rh", "CC(O)O*": "C to 3 Rh; O to 2 Rh", "F*": "F to 2 Rh"}, "along_the_path": {"before": {"eV_against_the_top_on_the_structures_mesh": -0.3, "parting_C4–F5_Å": 1.42, "bonded": "O to 2 Rh; C to 2 Rh"}, "top": {"eV_against_the_top_on_the_structures_mesh": 0.0, "parting_C4–F5_Å": 1.86, "bonded": "O to 2 Rh; C to 2 Rh; F to 1 Rh"}, "after": {"eV_against_the_top_on_the_structures_mesh": -1.61, "parting_C4–F5_Å": 5.22, "bonded": "O to 2 Rh; C to 3 Rh; F to 2 Rh"}}, "at_the_top": {"bonds_to_the_slab_Å": {"O3–Rh(s)": [2.1, 2.13], "C4–Rh(s)": [1.93, 1.95], "F5–Rh(s)": [2.15]}, "own_bonds_Å": {"O1–C2": 1.2, "C2–O3": 1.37, "C2–C4": 1.51}, "bader_charge_e": -1.11, "bader_charges_e": {"O1": -1.06, "C2": 1.56, "O3": -0.98, "C4": -0.09, "F5": -0.55}, "work_function_eV": {"clean": 5.15, "with_it": 5.92}, "d_band_centre_of_the_bonded_atoms_when_clean_eV": -1.76, "largest_move_of_a_slab_atom_Å": 0.1, "wavenumbers_cm-1": "331i 71 134 151 209 251 293 333 349 600 674 696 882 1038 1700", "structure_Å": "O1 0.00 0.00 2.55; C2 -0.03 -0.68 1.56; O3 -0.91 -1.73 1.42; C4 0.85 -0.47 0.36; F5 2.45 -0.90 1.20; Rh(s) -2.52 -1.47 0.05; Rh(s) -0.42 -3.25 0.06; Rh(s) 0.99 -1.48 -1.31; Rh(s) 1.33 1.12 -0.63; Rh(s) 3.47 -0.62 -0.66"}}, "run_times": ["a search for a fragment's poses with the learned potential PET-MAD (77 atoms): 475 s on 16 vCPUs (AMD EPYC).", "a search for a step's saddles with the learned potential PET-MAD (77 atoms): 598 s on 16 vCPUs (Intel Xeon).", "rev-vdW-DF2 search for a saddle and its ends in our DFT code, with the learned potential PET-MAD choosing the steps, 2 runs (77 atoms): 666 to 849 s each on 16 vCPUs (AMD EPYC).", "rev-vdW-DF2 relaxation of a slab in our DFT code (72 atoms): 34 s on 16 vCPUs (AMD EPYC).", "rev-vdW-DF2 single point on a slab in our DFT code, with a search for lower electronic states, 3 runs (72 to 77 atoms): 25 to 390 s each on 16 vCPUs (AMD EPYC).", "r²SCAN+rVV10 single point on a slab in our DFT code, with a search for lower electronic states, 2 runs (72 to 77 atoms): 122 to 432 s each on 16 vCPUs (AMD EPYC, Intel Xeon).", "optB88-vdW single point on a slab in our DFT code, with a search for lower electronic states, 2 runs (72 to 77 atoms): 38 to 74 s each on 16 vCPUs (AMD EPYC).", "RPBE single point on a slab in our DFT code, with a search for lower electronic states, 2 runs (72 to 77 atoms): 29 to 49 s each on 16 vCPUs (AMD EPYC).", "searches for saddles and their ends with a learned potential, and not DFT (77 atoms): 19 s on one shared H100.", "rev-vdW-DF2 force constants of an adsorbate by finite differences in our DFT code (77 atoms): 497 s on 16 vCPUs (AMD EPYC)."]}